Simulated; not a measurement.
{"formula": "MgCrF6", "space_group": "R-3", "property": "refractive index and optical absorption", "method": {"name": "r²SCAN+U by independent particles, moved to HSE06's gap, without excitons, local fields, phonons or spin–orbit coupling", "program": "dft", "known_error": "We have no test on magnets, and in our tests on 54 other crystals with direct gaps over 1.2 eV, it missed the refractive index measured below the gap by 3% on average."}, "notes": ["The onsets share the error of HSE06's gap. In our tests on 44 magnetic insulators of 3d metals, HSE06 missed the measured gap, mostly an edge of absorption, by 0.7 eV on average, and was usually too wide.", "Coordinates of k are in the reciprocal axes of the conventional cell.", "The remaining notes are on the crystal's structure and ground state.", "In our tests on five chlorides and bromides, the gap in r²SCAN with a U was up to 1.5 eV too narrow. We have tested no fluoride, whose gap may be several eV too narrow.", "r²SCAN+U can choose the wrong magnetic order, or give one to a crystal that really has none."], "caution": "Some of these results are doubtful; see the notes after them.", "structure": {"cell": {"a": 5.018, "c": 13.209}, "sites": [["Mg", "3a", 0, 0, 0], ["Cr", "3b", 0, 0, 0.5], ["F", "18f", 0.0164, 0.3966, 0.2468]], "relaxed_in": "r²SCAN+U (U = 1 eV on Cr)", "starting_structure": "a measured one from the Crystallography Open Database"}, "values": {"refractive_index_at_long_wavelengths": 1.58, "electronic_permittivity": 2.49, "refractive_index_at_589_nm": 1.61, "birefringence_at_long_wavelengths": 0.004, "birefringence_at_589_nm": 0.005, "abbe_number": 22, "onset_of_direct_absorption_at_1_per_μm_eV": 3.29, "onset_above_band_gap_eV": 0.17, "onset_of_direct_absorption_at_10_per_μm_eV": 3.34, "direct_absorption_at_589_nm_per_μm": 0, "efficiency_of_an_ideal_solar_cell_0.5_μm_thick_by_direct_absorption_percent": 1.4}, "ground_state": {"method": "r²SCAN+U", "program": "dft", "energy_above_hull_meV_per_atom": 0, "magnetic_order": "ferromagnetic"}, "notes_on_the_results": {"notes": ["Every transition is moved up by 2.08 eV, which makes the least direct gap 3.29 eV, as in HSE06. The band gap in HSE06 is 3.12 eV, and without phonons nothing is absorbed between the two.", "The transition across r²SCAN+U's least direct gap, at the zone-boundary point k = (0.5, 0, 0.5), is forbidden or nearly so: its Kane energy 2|p|²/m is under 0.01 eV. No transition at that point up to 3.0 eV higher has a mean Kane energy of 1 eV. But absorption is strong just above that gap, so the transition across the least direct gap doesn't describe the edge.", "Up to 10 eV, the mean ε₂, smoothed, has 5 peaks, of which the lowest in energy and the most prominent are 0.61 at 3.4 eV, 2.3 at 5.2 eV, 1.6 at 6.7 eV and 3.2 at 8.1 eV.", "Sunlight (AM1.5G) offers 1.3 mA/cm² above the band gap of 3.12 eV, of which a film 500 nm thick on a mirror, with no reflection at its front, absorbs 0.5. With only the radiative loss of a perfect absorber with that gap, a film's efficiency would be 1.4%. That is as uncertain as the absorption near the edge.", "The shift exceeds the gap that it corrects, so the strength of the absorption near the edge is uncertain. Where that absorption is strong, the index is uncertain too, even at long wavelengths. In a magnet one shift for all transitions is crude, and those within an ion's own shell, which colour many such crystals, are missing."]}, "run_times": {"this_property": ["HSE06 single point with band energies (8 atoms, 4×4×4 k-mesh, bands at 1 k-point, spin-polarised): 30 s on 16 vCPUs (AMD EPYC).", "r²SCAN+U single point with independent-particle optics, 2 runs (8 atoms, 8×8×8 k-mesh, spin-polarised): 55 s (1 k-point for the optics, 16 empty bands) and 11 min (28 empty bands) on 4 vCPUs (Intel Xeon).", "Together these used 56 vCPU-minutes."]}}